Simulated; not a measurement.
{"formula": "Mn6Rh5Pt", "space_group": "Immm", "property": "magnetic ground state among collinear orders", "method": {"name": "r²SCAN", "program": "dft", "known_error": "On metals of V to Ni other than oxides and halides in our tests, it told rightly whether a magnet has a net moment or is an antiferromagnet in 82 of 96, made strong magnets' net moments 14% too large on average, and gave moments to 13 of 22 that have no magnetic order. Its competing phases and elements may have used any of our builds. Put on one zero, their energies agreed within 0.13 meV per atom in nine of ten, but about one magnetic run in fifty ended in another state."}, "notes": ["The moments are spins alone, and a site's is that within a sphere whose radius is about 0.4 of its atom's shortest bond.", "A label such as Mn1 counts that element's sites, in the structure's order.", "The values with spin–orbit coupling rest on a further run, with no atom moved and the spins started along c. All the others leave it out.", "Plain r²SCAN's moments in the antiferromagnetic metals that we tested were about right where the measured ones are large, but 1 to 2 μB too high where those are about 2 μB or less. Plain r²SCAN also gives moments, small or large, to many metals that have no magnetic order.", "r²SCAN's large moments on Mn made several metals' volumes over 5% too large in our tests."], "caution": "Some of these results are doubtful; see the notes after them.", "structure": {"cell": {"a": 4.262, "b": 6.206, "c": 12.854}, "sites": [["Mn", "4g", 0, 0.2453, 0], ["Mn", "8l", 0, 0.2523, 0.3325], ["Rh", "2b", 0, 0.5, 0.5], ["Rh", "4i", 0, 0, 0.1687], ["Rh", "4j", 0.5, 0, 0.3333], ["Pt", "2c", 0.5, 0.5, 0]], "relaxed_in": "r²SCAN", "starting_structure": "a calculated one from the Alexandria database"}, "values": {"magnetic_order": "antiferromagnetic", "kind_of_order_is_decided_in_this_method": false, "net_moment_μB_per_formula_unit": 0.0, "site_moments_μB": {"Mn1": [3.92, -3.92], "Mn2": [3.92, -3.92], "Rh1": [0.69, -0.69], "Rh2": [0.36, -0.36], "Rh3": [0.38, -0.38], "Pt": [0.43, -0.43]}, "with_spin_orbit": {"sizes_of_spin_moments_μB": {"Mn": 3.92, "Rh": {"from": 0.36, "to": 0.68}, "Pt": 0.42}}, "without_it_on_the_same_k_points": {"sizes_of_spin_moments_μB": {"Mn": 3.92, "Rh": {"from": 0.36, "to": 0.69}, "Pt": 0.43}}, "list_of_orders": [{"order": "parallel spins", "energy_meV_per_magnetic_atom": 0}, {"order": "the ground state's order (spins opposed in none of the Mn1–Mn1 pairs at 2.98 Å, 2/3 of the Mn2–Mn2 pairs at 3.01 Å, none of the Mn1–Mn2 pairs at 3.05 Å and 1/3 at 4.28 Å)", "energy_meV_per_magnetic_atom": 10.5}, {"order": "spins opposed in all of the Mn1–Mn1 pairs at 2.98 Å, 1/3 of the Mn2–Mn2 pairs at 3.01 Å, half of the Mn1–Mn2 pairs at 3.05 Å and 1/3 at 4.28 Å", "energy_meV_per_magnetic_atom": 14.5}]}, "ground_state": {"method": "r²SCAN", "program": "dft", "energy_above_hull_meV_per_atom": 10}, "notes_on_the_results": {"notes": ["By their coarse meshes of k-points, the list's energies can be several meV off.", "The magnetic order is undecided, since the lowest states are too close to rank with confidence. One of them has a net moment of 25.7 μB per formula unit, and the values are for another. Spins are opposed in all of the Mn2–Mn2 pairs at 3.01 Å and in none of the Mn1–Mn2 pairs at 3.03 Å. The spins form (001) layers 2.2 Å apart, three up and three down.", "This is the lowest state found from 21 collinear starts. The list's distances and energies, per Mn, are from rougher runs with fewer k-points, on the structure relaxed from parallel spins. With the two compared states relaxed and with the full k-points, this state lies 3.3 meV per Mn below parallel spins. The list leaves out further states, from +27 up.", "This order ends lower than in the list, after a relaxation that strains the crystal by up to 2.1%."]}}